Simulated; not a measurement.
{"formula": "Zr3NbRh2", "space_group": "P4/mmm", "property": "electric field gradients and quadrupole couplings", "method": {"name": "r²SCAN", "program": "dft", "known_error": "In our tests on 74 crystals, 83 quadrupole couplings of various elements lay typically 10% from the measured ones, and within 25% four times in five, though small ones can be far off."}, "notes": ["The gradients are for atoms at rest. Vzz is the tensor's principal value of largest size. A coupling is the size of eQVzz/h, for the isotope's tabulated quadrupole moment Q (Stone, IAEA, INDC(NDS)-0833, 2021). A site's number counts its element's sites in the structure's order."], "caution": "Some of these results are doubtful; see the notes after them.", "values": {"sites": {"Zr1": {"Vzz_1e21_V_per_m2": 3.29, "asymmetry": 0.0, "isotope": "91Zr", "quadrupole_coupling_size_MHz": 14.0, "highest_NQR_line_MHz": 4.2}, "Zr2": {"Vzz_1e21_V_per_m2": 0.93, "asymmetry": 0.0, "isotope": "91Zr", "quadrupole_coupling_size_MHz": 3.96, "highest_NQR_line_MHz": 1.19}, "Nb": {"Vzz_1e21_V_per_m2": 9.97, "asymmetry": 0.0, "Vzz_axis": "along c", "isotope": "93Nb", "quadrupole_coupling_size_MHz": 77.1, "highest_NQR_line_MHz": 12.9}, "Rh": {"Vzz_1e21_V_per_m2": -5.91, "asymmetry": 0.0}}}, "structure": {"cell": {"a": 3.324, "c": 10.043}, "sites": [["Zr", "1a", 0, 0, 0], ["Zr", "2g", 0, 0, 0.3235], ["Nb", "1d", 0.5, 0.5, 0.5], ["Rh", "2h", 0.5, 0.5, 0.1541]], "relaxed_in": "r²SCAN", "starting_structure": "a calculated one from the Alexandria database"}, "ground_state": {"method": "r²SCAN", "program": "dft", "energy_above_hull_meV_per_atom": 42, "magnetic_order": "none"}, "notes_on_the_results": {"notes": ["By Löwdin's projections, Nb's d orbitals hold 4.44 electrons, and dxy + dx²−y² − (dxz + dyz)/2 − dz² is −0.02, with z along the axis of Vzz. These counts move charge from anions to cations, so they compare only between sites with like neighbours, and to about 0.03 electron. A positive imbalance makes Vzz more positive, but uneven p orbitals, which aren't counted, often outweigh it.", "At Zr1, Zr2 and Rh, a coarser mesh of k-points may change the gradient by up to a quarter, or by 0.04 × 10²¹ V/m² where it is small."]}, "run_times": {"this_property": ["r²SCAN single point with electric field gradients (6 atoms, 3,528 k-points): 8 s on 16 vCPUs (AMD EPYC).", "r²SCAN single point with electric field gradients (6 atoms, 1,800 k-points): 17 s on 4 vCPUs (AMD EPYC).", "r²SCAN single point (6 atoms, 768 k-points): 14 s on 4 vCPUs (AMD EPYC).", "Together these used 4.2 vCPU-minutes."]}}